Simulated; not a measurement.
{"formula": "SrMgAuZn2", "space_group": "Imm2", "property": "Bader charges", "method": {"name": "r²SCAN, with Bader's analysis of the density", "program": "our DFT code", "known_error": "In our tests on over 100 crystals, our DFT code's and VASP's mean charges of an element differed by 0.01 e in the median, and by about 0.3 e at most, in perchlorates, where our DFT code's match a calculation with all the electrons."}, "notes": ["Sites are numbered by element in the order of the structure's list, and are given only where an element's atoms differ by 0.05 e or more.", "A Bader charge is not an oxidation state: in a salt it's usually smaller, and in an alloy it also counts how the atoms share the space.", "Our own script averages the atoms' charges, and gives any maximum of the density on a bond between two like atoms of a non-metal or metalloid to those atoms.", "Electrons between the atoms, as in an electride, count as an atom's unless the density has a maximum there.", "The values leave out spin–orbit coupling."], "structure": {"cell": {"a": 4.246, "b": 4.342, "c": 11.915}, "sites": [["Sr", "2a", 0, 0, 0], ["Mg", "2b", 0, 0.5, 0.2467], ["Au", "2a", 0, 0, 0.6072], ["Zn", "2a", 0, 0, 0.3863], ["Zn", "2b", 0, 0.5, 0.751]], "relaxed_in": "r²SCAN", "starting_structure": "a calculated one from the Alexandria database"}, "values": {"mean_charges_e": {"Sr": 1.39, "Mg": 1.44, "Au": -1.64, "Zn": -0.59}, "charges_of_unlike_sites_e": {"Zn1": -0.88, "Zn2": -0.3}, "mean_basin_volumes_Å3": {"Sr": 19.6, "Mg": 7.8, "Au": 33.9, "Zn": 24.3}}, "ground_state": {"method": "r²SCAN", "program": "our DFT code", "energy_above_hull_meV_per_atom": 50, "magnetic_order": "none"}, "run_times": {"this_property": ["Our DFT code, r²SCAN single point with Bader charges (5 atoms, 864 k-points): 34 s on 4 vCPUs (AMD EPYC)."]}}